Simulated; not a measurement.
{"formula": "MnNi5P", "space_group": "P4/mmm", "property": "relaxed structure and formation energy", "method": {"name": "r²SCAN", "program": "dft", "known_error": "On magnetic metals in our tests, it missed measured formation enthalpies by 0.08 eV per atom and volumes by 2% on average. Its competing phases and elements may have used any of our builds. Put on one zero, their energies agreed within 0.13 meV per atom in nine of ten, but about one magnetic run in fifty ended in another state."}, "notes": ["A learned potential took the relaxation's first steps, and DFT finished it. No distortion of lower symmetry was looked for, except any that an order of spins or orbitals brings, so the crystal may be unstable against one.", "The hull is built from a list of measured and predicted phases of these elements, in the same method. Most of those were relaxed by a learned potential and then loosely by DFT, which in a few left the potential's cell as it was.", "In our tests the cohesive energies of 22 transition metals missed by 0.4 eV per atom on average, and a compound carries its elements' errors in proportion.", "The states at the Fermi level are averaged over about 0.1 eV.", "A label such as Ni1 counts that element's sites, in the structure's order.", "Our list of phases has no other structure of this formula, so none was compared.", "r²SCAN can give a metal moments that are too large, or that the real one lacks, and can choose the wrong order."], "structure": {"cell": {"a": 3.566, "c": 6.249}, "sites": [["Mn", "1a", 0, 0, 0], ["Ni", "1c", 0.5, 0.5, 0], ["Ni", "4i", 0, 0.5, 0.2905], ["P", "1d", 0.5, 0.5, 0.5]], "relaxed_in": "r²SCAN", "before_relaxation": {"source": "a calculated one from the Alexandria database", "space_group": "P4/mmm", "cell": {"a": 3.602, "c": 6.27}, "sites": [["Mn", "1a", 0, 0, 0], ["Ni", "1c", 0.5, 0.5, 0], ["Ni", "4i", 0, 0.5, 0.2895], ["P", "1d", 0.5, 0.5, 0.5]]}}, "values": {"formation_energy_eV_per_atom": -0.341, "energy_above_hull_meV_per_atom": 18, "cohesive_energy_eV_per_atom": 4.61, "band_gap_eV": 0.0, "states_at_fermi_level_per_eV_per_atom": 0.48, "unenhanced_sommerfeld_coefficient_mJ_per_K2_per_mol_of_atoms": 1.12, "density_g_per_cm3": 7.93, "volume_Å3_per_atom": 11.36, "magnetic_order": "ferromagnetic", "kind_of_order_is_decided_in_this_method": true, "net_moment_μB_per_formula_unit": 4.49, "dimensions_of_bonding": 3, "is_polar": false, "nearest_neighbours_Å": {"Ni–P": 2.21, "Mn–Ni": 2.52}, "neighbours": {"Mn": "12 Ni (4 at 2.52 and 8 at 2.54 Å) [cuboctahedron]", "Ni1": "4 Mn at 2.52 Å and 8 Ni at 2.54 Å [cuboctahedron]", "Ni2": "2 P at 2.21 Å (107° apart), 7 Ni (4 at 2.52, 2 at 2.54 and 1 at 2.62 Å) and 2 Mn at 2.54 Å", "P": "8 Ni at 2.21 Å [PNi₈ cube]"}, "shortest_distances_of_other_pairs_Å": {"Mn–Mn": 3.57}, "lowest_mixture_of_other_formulas": [{"formula": "Mn3Ni20P6", "space_group": "Fm-3m", "share_of_atoms": 0.592, "formation_energy_eV_per_atom": -0.435, "structure_is_from": "the Materials Project"}, {"formula": "MnNi3", "space_group": "Pm-3m", "share_of_atoms": 0.327, "formation_energy_eV_per_atom": -0.203, "structure_is_from": "the Materials Project"}, {"formula": "Ni3P", "space_group": "I-4", "share_of_atoms": 0.082, "formation_energy_eV_per_atom": -0.438, "structure_is_from": "the Materials Project"}], "energy_above_that_mixture_meV_per_atom": 18}, "notes_on_the_results": {"notes": ["The formation energy is relative to antiferromagnetic δ-Mn (lower in r²SCAN than its usual form), ferromagnetic fcc Ni and black P (measured enthalpies usually start from red P or else from white P, which lies higher).", "The relaxed crystal is itself among the listed phases, one from Alexandria."]}, "run_times": {"relaxation_and_ground_state": ["The learned potential PET-OMat, first guess at the structure, which DFT may not use (7 atoms): 10 s on 4 vCPUs (AMD EPYC).", "r²SCAN single point, 11 runs (spin-polarised): from 9 s (7 atoms, 128 k-points) to 24 s (14 atoms, 192 k-points, light settings) on 4 vCPUs (AMD EPYC), summing to 2.5 min.", "r²SCAN single point, 4 runs (spin-polarised): from 12 s (14 atoms, 250 k-points, light settings) to 37 s (28 atoms, 288 k-points) on 16 vCPUs (AMD EPYC), summing to 78 s.", "r²SCAN relaxation, 3 runs (spin-polarised): from 6 s (7 atoms, 486 k-points, 6 steps) to 69 s (28 atoms, 288 k-points, 7 steps) on 16 vCPUs (AMD EPYC), summing to 88 s.", "r²SCAN single point with band energies (7 atoms, 1,152 k-points, bands at 260 k-points, spin-polarised): 14 s on 16 vCPUs (AMD EPYC).", "Together these used 59 vCPU-minutes."]}}